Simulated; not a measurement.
{"formula": "IrGa5", "space_group": "I4/mcm", "property": "Bader charges", "method": {"name": "r²SCAN, with Bader's analysis of the density", "program": "our DFT code", "known_error": "In our tests on over 100 crystals, our DFT code's and VASP's mean charges of an element differed by 0.01 e in the median, and by about 0.3 e at most, in perchlorates, where our DFT code's match a calculation with all the electrons."}, "notes": ["Sites are numbered by element in the order of the structure's list, and are given only where an element's atoms differ by 0.05 e or more.", "A Bader charge is not an oxidation state: in a salt it's usually smaller, and in an alloy it also counts how the atoms share the space.", "Our own script averages the atoms' charges, and gives any maximum of the density on a bond between two like atoms of a non-metal or metalloid to those atoms.", "Electrons between the atoms, as in an electride, count as an atom's unless the density has a maximum there.", "The values leave out spin–orbit coupling."], "structure": {"cell": {"a": 6.509, "c": 9.559}, "sites": [["Ir", "4a", 0, 0, 0.25], ["Ga", "4c", 0, 0, 0], ["Ga", "16l", 0.1494, 0.6494, 0.1429]], "relaxed_in": "r²SCAN", "starting_structure": "a calculated one, made by putting other elements into a structure from the Materials Project or the Crystallography Open Database and relaxing it with the learned potential PET-OMat"}, "values": {"mean_charges_e": {"Ir": -1.41, "Ga": 0.28}, "charges_of_unlike_sites_e": {"Ga1": 0.45, "Ga2": 0.24}, "mean_basin_volumes_Å3": {"Ir": 21.2, "Ga": 16.0}}, "ground_state": {"method": "r²SCAN", "program": "our DFT code", "energy_above_hull_meV_per_atom": 2, "magnetic_order": "none"}, "run_times": {"this_property": ["Our DFT code, r²SCAN single point with Bader charges (12 atoms, 432 k-points): 43 s on 4 vCPUs (AMD EPYC)."]}}